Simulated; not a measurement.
{"formula": "Nd5Ir2", "space_group": "C2/c", "property": "orbital make-up of the electronic states", "method": {"name": "r²SCAN, with Löwdin's projections of the states", "program": "our DFT code", "known_error": "In our tests on 61 crystals, our DFT code and VASP agreed within 0.05 eV on a centre and 1 point on a share nine times in ten, but another choice of orbitals often changes a share by 10 to 60% of itself, and typically moves a centre by 0.1 eV, or by 0.3 for an early metal's d and 0.7 for a metal's p."}, "notes": ["Our DFT code projects the states on free atoms' orbitals, made orthogonal by Löwdin's method, and our own script averages over energy, so counts and shares are approximate.", "A shell's centre is the mean energy of the middle 80% of its filled states, over all its element's atoms, and its marks are the means around their 10% and 90% points. Its count includes its share of the bonds, so a formally empty shell has one too.", "Energies are from the Fermi level, and states are counted down to −12 eV, or −17 for Nd 5d. A shell may have gaps between its marks, so its centre is a mean and needn't be a level. Weight in a distant band can pull a mark far out, and the centre too.", "Densities of states are of both spins, and are converged to about 5%, except beside narrow peaks and in dips. Those at the Fermi level are averaged over about 0.1 eV, so beside a steep edge they take in its tail.", "The rest of the states lies in shells that aren't named, such as most elements' outer s, or in no orbital, as between the atoms. Most metals' empty p shells aren't projected on, so their neighbours' counts and shares take in part of that weight.", "The d shell of Nd is wide enough to take in part of the neighbours' states, so its weight in the filled states and at the Fermi level can be too high.", "These states are calculated without spin–orbit coupling, which would split Ir 5d.", "The remaining notes are on the crystal's structure and ground state.", "Nd is calculated as trivalent, with its 4f electrons held in the core, so their moment and levels are left out. Its PAW file is pslibrary's, regenerated with an added f projector that was set by agreement with VASP.", "The ground state's values with spin–orbit coupling are our DFT code's without it, plus the changes that VASP finds in r²SCAN, since our DFT code can't add it with our PAW files that hold 4f electrons in the core."], "structure": {"cell": {"a": 16.611, "b": 6.717, "c": 7.308, "beta": 96.41}, "sites": [["Nd", "4e", 0, 0.0676, 0.25], ["Nd", "8f", 0.0925, 0.3891, 0.9167], ["Nd", "8f", 0.2175, 0.0666, 0.319], ["Ir", "8f", 0.1113, 0.2115, 0.5743]], "relaxed_in": "r²SCAN", "starting_structure": "a calculated one from the Materials Project"}, "values": {"filled_shells": {"Nd 5d": {"electrons_per_atom": 2.2, "centre_eV": -1.82, "lower_mark_eV": -3.5, "upper_mark_eV": -0.2}, "Ir 5d": {"electrons_per_atom": 8.0, "centre_eV": -2.66, "lower_mark_eV": -3.2, "upper_mark_eV": -2.0}}, "states_at_the_fermi_level_per_eV_per_atom": 0.95, "mean_states_per_eV_per_atom_in_ranges_from_the_fermi_level": {"−1.5 to 0 eV": 0.72, "−0.3 to 0 eV": 0.96, "0 to 0.3 eV": 0.94, "0 to 1.5 eV": 1.07}, "shares_at_the_fermi_level_percent": {"Nd 5d": 76, "Ir 5d": 8, "the rest": 16}, "states_at_the_fermi_level_per_eV_per_atom_of_its_element": {"Nd 5d": 1.01, "Ir 5d": 0.27}}, "ground_state": {"method": "r²SCAN", "program": "our DFT code", "energy_above_hull_meV_per_atom": 0, "magnetic_order_without_4f_moments": "none"}, "notes_on_the_results": {"notes": ["Within 1.5 eV of the Fermi level the density of states, per eV and atom and averaged over about 0.1 eV, is highest (1.37) at +1.40 eV. Within 1.5 eV of the Fermi level it is lowest (0.50) at −0.85 eV."]}, "run_times": {"this_property": ["Our DFT code, r²SCAN single point with density of states (14 atoms, 180 k-points, 1,089-point k-mesh for the density of states): 2.0 min on 16 vCPUs (AMD EPYC)."]}}